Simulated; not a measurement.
{"formula": "RuPd2Al3", "space_group": "P4/mmm", "property": "electric field gradients and quadrupole couplings", "method": {"name": "r²SCAN", "program": "our DFT code", "known_error": "In our tests on 74 crystals, 83 quadrupole couplings of various elements lay typically 10% from the measured ones, and within 25% four times in five, though small ones can be far off."}, "notes": ["The gradients are for atoms at rest. Vzz is the tensor's principal value of largest size. A coupling is the size of eQVzz/h, for the isotope's tabulated quadrupole moment Q (Stone, IAEA, INDC(NDS)-0833, 2021). A site's number counts its element's sites in the structure's order.", "The gradient at Pd is what is left of large parts that cancel. In our repeats of gradients over 0.3 × 10²¹ V/m² that passed our other checks, our DFT code's and VASP's sizes differed by over a quarter at 3 of 36 sites of Pd and 12 of 55 of Pt."], "caution": "Some of these results are doubtful; see the notes after them.", "values": {"sites": {"Ru": {"Vzz_1e21_V_per_m2": 2.95, "asymmetry": 0.0, "isotope": "101Ru", "quadrupole_coupling_size_MHz": 32.8, "highest_NQR_line_MHz": 9.83}, "Pd": {"Vzz_1e21_V_per_m2": -3.05, "asymmetry": 0.0, "isotope": "105Pd", "quadrupole_coupling_size_MHz": 48.7, "highest_NQR_line_MHz": 14.6}, "Al1": {"Vzz_1e21_V_per_m2": 0.57, "asymmetry": 0.0, "Vzz_axis": "along c", "isotope": "27Al", "quadrupole_coupling_size_MHz": 2.03, "highest_NQR_line_MHz": 0.61}, "Al2": {"Vzz_1e21_V_per_m2": 0.44, "asymmetry": 0.0, "Vzz_axis": "along c (towards a neighbouring Al)", "isotope": "27Al", "quadrupole_coupling_size_MHz": 1.55, "highest_NQR_line_MHz": 0.465}}}, "structure": {"cell": {"a": 3.067, "c": 8.814}, "sites": [["Ru", "1a", 0, 0, 0], ["Pd", "2g", 0, 0, 0.3357], ["Al", "1d", 0.5, 0.5, 0.5], ["Al", "2h", 0.5, 0.5, 0.1556]], "relaxed_in": "r²SCAN", "starting_structure": "a calculated one from the Alexandria database"}, "ground_state": {"method": "r²SCAN", "program": "our DFT code", "energy_above_hull_meV_per_atom": 28, "magnetic_order": "none"}, "notes_on_the_results": {"notes": ["By Löwdin's projections, Al1's p orbital along the axis of Vzz holds 0.73 electrons, and the two across it 0.77 each on average; Al2's p orbital along the axis of Vzz holds 0.71 electrons, and the two across it 0.74 each on average. These counts move charge from anions to cations, so they compare only between sites with like neighbours, and to about 0.03 electron. In our tests an imbalance of under 0.2 electron followed the gradient poorly.", "At Ru and Pd, a coarser mesh of k-points may change the gradient by up to a quarter, or by 0.04 × 10²¹ V/m² where it is small."]}, "run_times": {"this_property": ["Our DFT code, r²SCAN single point with electric field gradients (6 atoms, 4,704 k-points): 8 s on 16 vCPUs (AMD EPYC).", "Our DFT code, r²SCAN single point with electric field gradients (6 atoms, 2,250 k-points): 14 s on 4 vCPUs (AMD EPYC).", "Our DFT code, r²SCAN single point (6 atoms, 1,024 k-points): 11 s on 4 vCPUs (AMD EPYC).", "Together these used 3.8 vCPU-minutes."]}}